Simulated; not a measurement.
{"formula": "YInTeO6", "space_group": "P-31c", "property": "Seebeck coefficient against doping and temperature", "of": {"carriers": "electrons"}, "method": {"name": "Boltzmann equation at a constant relaxation time, on r²SCAN's bands with spin–orbit coupling", "program": "The DFT code and BoltzTraP2 26.3.1", "known_error": "In our only tests with gaps over 1 eV in r²SCAN, on three oxides and TiCoSb, whose gaps reach 2.2 eV, it fell short of all 14 measured coefficients, typically by a third. Our checks add no k-points between the lines that a note describes, so a value can occasionally be off by several times what they show, above all where many bands cross near an edge, as in a supercell."}, "notes": ["Each mass is that of one parabolic band with as many electrons and the same conductivity or Seebeck coefficient.", "The values without an axis are for grains of all orientations side by side.", "While one sign of carrier conducts, the coefficient depends on how the relaxation time changes with energy, and not on its length. The second set of values has scattering in proportion to the density of states, which in doped crystals missed measurements by more, nearly always falling short, and sometimes had the wrong sign.", "The highest power factor is sought among the dopings of 10¹⁷ to 10²¹ per cm³ that give the coefficient the carriers' own sign, and leave the Fermi level within 0.5 eV of the gap.", "Doping only moves the Fermi level in the static crystal's bands, which is crude at 10²¹ per cm³. Phonon drag and polarons are left out, and whether the crystal can be so doped or so heated isn't calculated.", "The remaining notes are on the crystal's structure and ground state.", "The gap in r²SCAN is typically 20 to 30% too narrow, by our tests."], "caution": "Some of these results are doubtful; see the notes after them.", "values": {"net_doping_per_cm3": [1e+18, 1e+19, 1e+20, 1e+21], "seebeck_coefficient_microvolt_per_K": {"300 K": [-381, -193, -58, null], "600 K": [-472, -277, -109, null], "900 K": [-526, -330, -151, null]}, "seebeck_coefficient_with_scattering_by_density_of_states_microvolt_per_K": {"300 K": [-335, -151, -32, null], "600 K": [-421, -228, -68, null], "900 K": [-472, -276, -100, null]}, "seebeck_coefficient_by_axis_microvolt_per_K": {"a": {"300 K": [-382, -193, -58, null], "600 K": [-472, -277, -110, null], "900 K": [-526, -330, -151, null]}, "c": {"300 K": [-381, -192, -58, null], "600 K": [-471, -277, -109, null], "900 K": [-526, -330, -151, null]}}, "conductivity_over_relaxation_time_1e18_per_ohm_m_s": {"300 K": [0.066, 0.65, 5.9, null], "600 K": [0.062, 0.62, 5.7, null], "900 K": [0.059, 0.58, 5.5, null]}, "conductivity_over_relaxation_time_by_axis_1e18_per_ohm_m_s": {"a": {"300 K": [0.069, 0.68, 6.3, null], "600 K": [0.066, 0.65, 6.1, null], "900 K": [0.062, 0.62, 5.8, null]}, "c": {"300 K": [0.059, 0.58, 5.3, null], "600 K": [0.056, 0.55, 5.1, null], "900 K": [0.053, 0.52, 4.9, null]}}, "fermi_level_above_the_conduction_band_bottom_eV": {"300 K": [-0.05, 0.02, 0.17, null], "600 K": [-0.15, -0.03, 0.16, null], "900 K": [-0.28, -0.1, 0.13, null]}, "conductivity_mass_in_electron_masses": {"300 K": [0.43, 0.43, 0.47, null], "600 K": [0.45, 0.46, 0.49, null], "900 K": [0.48, 0.48, 0.52, null]}, "seebeck_mass_in_electron_masses": {"300 K": [0.42, 0.42, 0.42, null], "600 K": [0.42, 0.42, 0.43, null], "900 K": [0.43, 0.43, 0.44, null]}, "highest_power_factor_over_relaxation_time_1e10_W_per_m_K2_s": {"300 K": 2.6, "600 K": 7.1, "900 K": 12}, "doping_at_that_power_factor_per_cm3": {"300 K": 2e+19, "600 K": 6e+19, "900 K": 1e+20}, "seebeck_coefficient_at_that_power_factor_microvolt_per_K": {"300 K": -133, "600 K": -138, "900 K": -141}, "gap_of_these_bands_eV": 3.61}, "structure": {"cell": {"a": 5.349, "c": 9.566}, "sites": [["Y", "2b", 0, 0, 0], ["In", "2c", "1/3", "2/3", 0.25], ["Te", "2d", "2/3", "1/3", 0.25], ["O", "12i", 0.0329, 0.3704, 0.6363]], "relaxed_in": "r²SCAN", "starting_structure": "a calculated one from the Alexandria database"}, "ground_state": {"method": "r²SCAN", "program": "dft", "energy_above_hull_meV_per_atom": 34, "magnetic_order": "none"}, "notes_on_the_results": {"notes": ["The bands have a gap of 3.61 eV, against a gap of 3.60 eV without spin–orbit coupling.", "Within 0.3 eV of their bottom, the conduction bands have minima at Γ (one valley).", "The sums count the calculated bands' states within 1.2 eV of the band edges, with BoltzTraP2's limit on the Fermi function's argument (fd._FD_XMAX) set to 60. For the second set, our script finds the mean squared velocity at each energy in bins of 0.005 meV, on up to eight randomly shifted k-meshes.", "BoltzTraP2 interpolated the bands from 159 k-points that symmetry leaves distinct, and misses further points near the edges by about 3 meV. The crystal's lattice planes lie up to 9.6 Å apart, so each k-point near a band edge was put on a line of 16 across the zone, at right angles to those planes. As a check, the sums were repeated with lines of half as many, and with a Fourier series that is smoother from one line to the next, each time with other random shifts. That changes the given tables of Seebeck coefficients and conductivities by 2% or less, with a coefficient's size taken as at least 86 μV/K and at most 500.", "A null Seebeck coefficient at one doping is where the Fermi level would lie over 0.5 eV beyond the gap, which wasn't calculated."]}, "run_times": {"this_property": ["r²SCAN+SOC single point with band energies, 3 runs (18 atoms, 48 k-points): from 7 s (bands at 6 k-points) to 43 s (bands at 52 k-points) on 16 vCPUs (Intel Xeon), summing to 69 s.", "r²SCAN+SOC single point with band energies (18 atoms, 48 k-points, bands at 115 k-points): 60 s on 16 vCPUs (Intel Xeon).", "BoltzTraP2, band interpolation and Boltzmann transport, 3 runs (18 atoms, 16 bands): from 21 s to 26 s (both of those: 159 irreducible k-points) on 4 vCPUs (Intel Xeon), summing to 69 s.", "BoltzTraP2, band interpolation and search for valleys (18 atoms, 16 bands, 50 irreducible k-points): 3 s on 4 vCPUs (AMD EPYC).", "Together these used 39 vCPU-minutes."]}}